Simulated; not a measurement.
{"formula": "PbO", "space_group": "Aem2", "property": "band gap under pressure", "method": {"name": "r²SCAN+rVV10, from cells of slightly less and more volume with the shape and atoms relaxed, at 0 K", "program": "dft", "known_error": "In our tests of r²SCAN on nine mostly stiff crystals without moments, the gap's dE/d ln V was on average 1.0 eV from the measured one and its dE/dP 7 meV per GPa, though a soft crystal's error per GPa can be many times that."}, "notes": ["Its molecules, chains or layers are only weakly bound to one another, so the modulus, and any slope per GPa, is rough.", "The slopes leave out spin–orbit coupling, which can change them.", "The remaining notes are on the crystal's structure and ground state.", "The gap in r²SCAN+rVV10 is typically 20 to 30% too narrow, by our tests.", "With spin–orbit coupling a gap in r²SCAN+rVV10 is usually too narrow, so it needn't be nearer the real one than the gap without."], "caution": "Some of these results are doubtful; see the notes after them.", "values": {"gap_slope_with_pressure_meV_per_GPa": -67.4, "gap_slope_with_log_volume_eV": 1.88, "least_direct_gap_slope_with_log_volume_eV": 2.85, "hydrostatic_bulk_modulus_GPa": 27.9}, "measured": ["Measured on PbO (phase not stated): bulk modulus 23.1 GPa."], "structure": {"cell": {"a": 6.057, "b": 4.871, "c": 5.07}, "sites": [["Pb", "4c", 0.229, 0.25, 0], ["O", "4c", 0.1344, 0.25, 0.4441]], "relaxed_in": "r²SCAN+rVV10", "starting_structure": "a calculated one from the Open Quantum Materials Database"}, "ground_state": {"method": "r²SCAN+rVV10", "program": "dft", "energy_above_hull_meV_per_atom": 36, "band_gap_eV": 2.06, "band_gap_with_spin_orbit_eV": 1.87, "magnetic_order": "none"}, "notes_on_the_results": {"notes": ["With 2% less and more volume (steps of 0.02 in ln V), and the shape and atoms relaxed, the pressure changes by +0.61 and −0.50 GPa, which is a bulk modulus of 27.9 GPa. Each 1% of volume changes a by 0.63%, b by 0.04% and c by 0.34%.", "The r²SCAN+rVV10 gap changes by −36 meV when squeezed and by +40 meV when stretched, so dE/d ln V is 1.88 eV and dE/dP is −67.4 meV per GPa.", "The least direct gap changes by −56 meV when squeezed and by +58 meV when stretched, so its dE/d ln V is 2.85 eV and its dE/dP is −102.3 meV per GPa.", "Its elastic constants didn't settle whether the structure is mechanically stable, and these results are for it with its symmetry kept.", "The remaining notes are on the crystal's structure and ground state.", "The crystal's relaxation began in space group C2 with 4 atoms in the primitive cell, and ended within 0.03 Å of the higher symmetry of space group Aem2.", "The crystal lies 36 meV per atom above another structure of this formula, a measured one (COD 9012701) in space group P4/nmm."]}, "run_times": {"this_property": ["r²SCAN+rVV10 relaxation in a fixed cell, 7 runs (4 atoms, 486 k-points): from 4 s (2 steps) to 12 s (4 steps) on 16 vCPUs, summing to 57 s.", "r²SCAN+rVV10 single point with band energies, 3 runs (4 atoms, 128 k-points, bands at 90 k-points): 7 to 8 s each on 4 vCPUs, summing to 23 s.", "Together these used 17 vCPU-minutes."]}}